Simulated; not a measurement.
{"formula": "Li2MnPtO6", "space_group": "C2", "property": "relaxed structure and formation energy", "method": {"name": "r²SCAN", "program": "our DFT code", "known_error": "On oxides and halides in our tests, it missed measured formation enthalpies by 0.07 eV per atom and volumes by 1% on average. Its competing phases and elements may have used any of our builds. Put on one zero, their energies agreed within 0.13 meV per atom in nine of ten, but about one magnetic run in fifty ended in another state."}, "notes": ["A learned potential took the relaxation's first steps, and DFT finished it. No distortion of lower symmetry was looked for, except any that an order of spins or orbitals brings, so the crystal may be unstable against one.", "The values with spin–orbit coupling rest on a further run, with no atom moved and the spins started along c. All the others leave it out. In our tests on six compounds, our DFT code and VASP differed by 0.01 eV per atom on average in the coupling's effect on the formation energy.", "The hull is built from a list of measured and predicted phases of these elements, in the same method. Most of those were relaxed by a learned potential and then loosely by DFT, which in a few left the potential's cell as it was.", "In our tests the cohesive energies of 22 transition metals missed by 0.4 eV per atom on average, and a compound carries its elements' errors in proportion.", "A label such as Li1 counts that element's sites, in the structure's order.", "Our list of phases has no other structure of this formula, so none was compared.", "Without a U, r²SCAN can turn an insulating oxide or halide with moments into a metal.", "The magnetic orders were compared without spin–orbit coupling, which is strong on Pt, and can change which is lowest.", "r²SCAN can give a metal moments that are too large, or that the real one lacks, and can choose the wrong order."], "caution": "Some of these results are doubtful; see the notes after them.", "structure": {"cell": {"a": 4.911, "b": 8.944, "c": 4.934, "beta": 105.91}, "sites": [["Li", "2a", 0, 0, 0], ["Li", "2a", 0, 0.3009, 0], ["Mn", "2b", 0, 0.4861, 0.5], ["Pt", "2b", 0, 0.8096, 0.5], ["O", "4c", 0.2021, 0.643, 0.7221], ["O", "4c", 0.2399, 0.345, 0.729], ["O", "4c", 0.2443, 0.4577, 0.273]], "relaxed_in": "r²SCAN", "before_relaxation": {"source": "a calculated one from the Open Quantum Materials Database", "space_group": "C2", "cell": {"a": 4.937, "b": 8.85, "c": 4.912, "beta": 107.18}, "sites": [["Li", "2a", 0, 0, 0], ["Li", "2a", 0, 0.2937, 0], ["Mn", "2b", 0, 0.4836, 0.5], ["Pt", "2b", 0, 0.809, 0.5], ["O", "4c", 0.2194, 0.6424, 0.7285], ["O", "4c", 0.2423, 0.3376, 0.7351], ["O", "4c", 0.2449, 0.4619, 0.2658]]}}, "values": {"formation_energy_eV_per_atom": -1.383, "energy_above_hull_meV_per_atom": 160, "cohesive_energy_eV_per_atom": 4.29, "band_gap_eV": 0.0, "states_at_fermi_level_per_eV_per_atom": 0.22, "unenhanced_sommerfeld_coefficient_mJ_per_K2_per_mol_of_atoms": 0.52, "density_g_per_cm3": 5.73, "volume_Å3_per_atom": 10.42, "magnetic_order": "ferrimagnetic", "kind_of_order_is_decided_in_this_method": true, "net_moment_μB_per_formula_unit": 1.0, "formation_energy_with_spin_orbit_eV_per_atom": -1.395, "band_gap_with_spin_orbit_eV": 0.0, "states_at_fermi_level_with_spin_orbit_per_eV_per_atom": 0.38, "dimensions_of_bonding": 3, "is_polar": true, "nearest_neighbours_Å": {"Mn–O": 1.87, "Pt–O": 1.95, "Li–O": 2.05}, "neighbours": {"Li1 and Li2": "6 O at 2.05 to 2.22 Å [LiO₆ octahedron, angles 77 to 106°]", "Mn": "6 O (2 at 1.87, 2 at 1.88 and 2 at 1.89 Å) [MnO₆ octahedron, angles 82 to 97°]", "Pt": "6 O at 1.95 Å [PtO₆ octahedron, angles 79 to 98°]", "O1, O2 and O3": "1 Mn at 1.87 to 1.89 Å, 1 Pt at 1.95 Å and 2 Li at 2.05 to 2.22 Å"}, "shortest_distances_of_other_pairs_Å": {"Li–Li": 2.69, "Mn–Pt": 2.89, "Li–Pt": 2.97, "Li–Mn": 2.97}, "lowest_mixture_of_other_formulas": [{"formula": "Li2MnO3", "space_group": "C2/m", "share_of_atoms": 0.6, "formation_energy_eV_per_atom": -2.255, "structure_is_from": "the Materials Project"}, {"formula": "PtO2", "space_group": "Pnnm", "share_of_atoms": 0.3, "formation_energy_eV_per_atom": -0.625, "structure_is_from": "the Materials Project"}, {"formula": "O2", "space_group": "C2/m", "share_of_atoms": 0.1, "formation_energy_eV_per_atom": -0.028, "structure_is_from": "the Materials Project"}], "energy_above_that_mixture_meV_per_atom": 160}, "notes_on_the_results": {"notes": ["The states at the Fermi level are averaged over about 0.1 eV. Its bands overlap so little that this average may be what gives it most of them, so they and the Sommerfeld coefficient are only rough.", "Through its 6 O, each Li shares edges with 3 Li, 2 Mn and 2 Pt, and corners with 2 Mn and 2 Pt. Through its 6 O, Mn shares edges with 4 Li and 3 Pt, and corners with 4 Li. Through its 6 O, Pt shares edges with 4 Li and 3 Mn, and corners with 4 Li.", "The formation energy is relative to bcc Li, antiferromagnetic δ-Mn (lower in r²SCAN than its usual form), fcc Pt and O₂ molecules.", "It has no gap, as the valence and conduction bands overlap, by at least 0.14 eV.", "With spin–orbit coupling it has no gap, as the valence and conduction bands, of both spins together, overlap by at least 0.14 eV. Without it there is none, as they overlap by at least 0.14 eV. The two overlaps come from different k-points, so a change in them needn't all be the coupling's."]}, "run_times": {"relaxation_and_ground_state": ["The learned potential PET-OMat, first guess at the structure, which DFT may not use (10 atoms): 11 s on 4 vCPUs (AMD EPYC).", "Our DFT code, r²SCAN single point, 10 runs (10 atoms): from 17 s (192 k-points, light settings) to 32 s (192 k-points, spin-polarised, light settings) on 4 vCPUs (Intel Xeon), summing to 4.7 min.", "Our DFT code, r²SCAN single point, 16 runs (spin-polarised): from 8 s (20 atoms, 96 k-points, light settings) to 41 s (10 atoms, 840 k-points) on 16 vCPUs (Intel Xeon), summing to 4.5 min.", "Our DFT code, r²SCAN relaxation, 6 runs: from 19 s (10 atoms, 384 k-points, spin-polarised, 8 steps) to 92 s (20 atoms, 216 k-points, spin-polarised, 8 steps) on 16 vCPUs (Intel Xeon), summing to 4.5 min.", "Our DFT code, r²SCAN single point with band energies, 5 runs (10 atoms, 10×10×10 k-mesh, spin-polarised): from 32 s (bands at 17 k-points) to 48 s (bands at 610 k-points) on 16 vCPUs (Intel Xeon), summing to 3.2 min.", "Our DFT code, r²SCAN single point with density of states (10 atoms, 192 k-points, 1,536-point k-mesh for the density of states, spin-polarised): 18 s on 16 vCPUs (AMD EPYC).", "Our DFT code, r²SCAN+SOC single point with density of states (10 atoms, 192 k-points, 1,536-point k-mesh for the density of states): 51 s on 16 vCPUs (Intel Xeon).", "Our DFT code, r²SCAN+SOC single point with band energies (10 atoms, 192 k-points, bands at 21 k-points): 19 s on 16 vCPUs (Intel Xeon).", "Together these used 4.0 vCPU-hours."]}}